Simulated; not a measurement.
{"formula": "TaW2Fe9", "space_group": "R-3m", "property": "electric field gradients and quadrupole couplings", "method": {"name": "r²SCAN", "program": "dft", "known_error": "In our tests on 74 crystals, none a known magnet or with a U, 83 quadrupole couplings lay typically 10% from the measured ones, but small ones can be far off, and in four salts with nearly degenerate d orbitals Fe's Mössbauer splittings were mostly 1.6 to 3 times too large."}, "notes": ["The gradients are for atoms at rest. Vzz is the tensor's principal value of largest size. A coupling is the size of eQVzz/h, for the isotope's tabulated quadrupole moment Q (Stone, IAEA, INDC(NDS)-0833, 2021). A site's number counts its element's sites in the structure's order.", "Spin–orbit coupling is left out, which can move the gradients at and beside Ta and W. In our tests it moved some heavy elements' by next to nothing, and Bi's in Bi₂Se₃ by over half.", "At W, Fe1, Fe2 and Fe3, a coarser mesh of k-points may change the gradient by up to a quarter, or by 0.04 × 10²¹ V/m² where it is small.", "We haven't compared a gradient at W with measurement, so the known error doesn't cover it.", "The gradients are those of the magnetic state, whose order, uneven filling of the orbitals or slight distortion can give a site a gradient or an asymmetry that the structure's symmetry forbids. Where it makes a site's atoms differ, the largest is given. An NQR line leaves out the hyperfine field of that order, which would split it.", "The remaining notes are on the crystal's structure and ground state.", "r²SCAN puts the magnetic metals Cr, Fe and Co too low in energy beside many of their compounds, so one that has been made can seem unstable, most of all where that element is among its competing phases.", "r²SCAN can give a metal moments that are too large, or that the real one lacks, and can choose the wrong order."], "caution": "Some of these results are doubtful; see the notes after them.", "structure": {"cell": {"a": 4.763, "c": 23.577}, "sites": [["Ta", "3a", 0, 0, 0], ["W", "6c", 0, 0, 0.1472], ["Fe", "3b", 0, 0, 0.5], ["Fe", "6c", 0, 0, 0.3329], ["Fe", "18h", 0.1653, 0.8347, 0.2483]], "relaxed_in": "r²SCAN", "starting_structure": "a calculated one from the Alexandria database"}, "values": {"sites": {"Ta": {"Vzz_1e21_V_per_m2": 23.3, "asymmetry": 0.0, "Vzz_axis": "along c", "isotope": "181Ta", "quadrupole_coupling_size_MHz": 1788, "highest_NQR_line_MHz": 383}, "W": {"Vzz_1e21_V_per_m2": 12.1, "asymmetry": 0.0}, "Fe1": {"Vzz_1e21_V_per_m2": -5.09, "asymmetry": 0.0}, "Fe2": {"Vzz_1e21_V_per_m2": -6.02, "asymmetry": 0.0}, "Fe3": {"Vzz_1e21_V_per_m2": 4.84, "asymmetry": 0.94}}}, "ground_state": {"method": "r²SCAN", "program": "dft", "energy_above_hull_meV_per_atom": 198, "magnetic_order": "ferrimagnetic"}, "notes_on_the_results": {"notes": ["By Löwdin's projections, Ta's d orbitals hold 4.04 electrons, and dxy + dx²−y² − (dxz + dyz)/2 − dz² is +0.20, with z along the axis of Vzz. These counts move charge from anions to cations, so they compare only between sites with like neighbours, and to about 0.03 electron. A positive imbalance makes Vzz more positive, but uneven p orbitals, which aren't counted, often outweigh it.", "Where the asymmetry is near 1, Vzz's sign and axis say little."]}, "run_times": {"this_property": ["r²SCAN single point with electric field gradients, 2 runs (12 atoms, spin-polarised): 80 s (1,323 k-points) and 84 s (784 k-points) on 16 vCPUs (Intel Xeon).", "r²SCAN single point (12 atoms, 784 k-points, spin-polarised): 73 s on 16 vCPUs (Intel Xeon).", "Together these used 63 vCPU-minutes."]}}